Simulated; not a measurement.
{"formula": "RbCdPuS3", "space_group": "P2_1/m", "property": "effective masses", "method": {"name": "r²SCAN+rVV10 without spin–orbit coupling or phonons, as the bare bands' conductivity masses, averaged over each edge's carriers at 300 K", "program": "The DFT code and BoltzTraP2 26.3.1", "known_error": "We have no test on magnets or on bands as narrow as its electrons', whose masses depend strongly on the functional, and whose real carriers often hop as small polarons."}, "notes": ["A carrier's mass is the harmonic mean over directions.", "The distance to the next band is the least at one k-point, among the states within 0.1 eV of the edge.", "A density-of-states mass is that of one band with both spins which would hold as many carriers.", "The moments are held in their order, which a real crystal may have lost at 300 K. Another order, even of nearly the same energy, can halve or double a heavy mass.", "Values are capped at 50 mₑ. A heavier mass is only rough, and the interpolation's noise can make it far too light.", "In reality an actinide's 5f bands are much changed by spin–orbit coupling and by correlation, which are left out, so the figures for any edge that is made of them are only a rough guide.", "Coordinates of k are in the reciprocal axes of the conventional cell.", "The remaining notes are on the crystal's structure and ground state.", "A partly filled 5f shell has several states in r²SCAN, and a calculation can end in one that is up to 0.1 eV per atom above the lowest, with another gap and another ranking of the magnetic orders.", "r²SCAN puts the filled 5f levels of plutonium too high and the empty ones too low, so the real gap may be much wider than r²SCAN's.", "r²SCAN+rVV10 can choose the wrong magnetic order, or give one to a crystal that really has none."], "caution": "Some of these results are doubtful; see the notes after them.", "structure": {"cell": {"a": 8.76, "b": 4.228, "c": 9.751, "beta": 106.38}, "sites": [["Rb", "2e", 0.2126, 0.25, 0.2377], ["Cd", "2e", 0.0893, 0.25, 0.6116], ["Pu", "2e", 0.6715, 0.25, 0.1383], ["S", "2e", 0.1154, 0.25, 0.8707], ["S", "2e", 0.5324, 0.25, 0.8491], ["S", "2e", 0.7865, 0.25, 0.46]], "relaxed_in": "r²SCAN+rVV10", "starting_structure": "a calculated one from the Alexandria database"}, "values": {"electron_mass_mₑ": 10, "electron_masses_by_direction_mₑ": {"along b": 3.8, "at 17° from the normal to the bc plane": 35, "at 17° from c": "over 50"}, "electron_density_of_states_mass_mₑ": 8.9, "effective_density_of_conduction_states_at_300_K_per_cm3": 6.7e+20, "conduction_bottom_at": "zone-boundary point k = (0.5, 0.5, −0.5)", "distance_to_the_next_conduction_band_of_its_spin_eV": 0.0, "distance_to_the_conduction_bottom_of_the_other_spin_eV": 0.53, "hole_mass_mₑ": 1.2, "hole_masses_by_direction_mₑ": {"along b": 0.42, "along a": 5.6, "normal to the ab plane": "over 50"}, "hole_density_of_states_mass_mₑ": 1.9, "effective_density_of_valence_states_at_300_K_per_cm3": 6.3e+19, "valence_top_at": "zone-boundary point k = (0, 0, 0.5)", "distance_to_the_next_valence_band_of_its_spin_eV": 0.25, "distance_to_the_valence_top_of_the_other_spin_eV": 1.82}, "ground_state": {"method": "r²SCAN+rVV10", "program": "dft", "energy_above_hull_meV_per_atom": 62, "magnetic_order": "ferromagnetic", "kind_of_order_is_decided_in_this_method": false}, "notes_on_the_results": {"notes": ["Electrons, whose edge lies at the zone-boundary point k = (0.5, 0.5, −0.5): 3.82 mₑ along b, 35.4 at 17° from the normal to the bc plane and 110 at 17° from c, with a harmonic mean of 10.0. Their density-of-states mass, that of one band with both spins which would hold as many carriers as all their valleys do, is 8.93 mₑ. Two bands of one spin meet at the edge, to within 5 meV. The other spin's edge lies about 0.53 eV higher.", "Holes, whose edge lies at the zone-boundary point k = (0, 0, 0.5): 0.42 mₑ along b, 5.58 along a and 180 normal to the ab plane, with a harmonic mean of 1.16. Their density-of-states mass, that of one band with both spins which would hold as many carriers as all their valleys do, is 1.85 mₑ. At the edge's own wavevector, the next band of its spin lies 0.37 eV lower. Among the states within 0.1 eV of the edge, that vertical distance falls to about 0.25 eV. The other spin's edge lies about 1.82 eV lower.", "HSE06 puts the conduction bottom at Γ, so the electrons' masses may differ from these.", "HSE06 puts the valence top at Γ, so the holes' masses may differ from these.", "The gap of these bands, 0.59 eV, is well under HSE06's, 2.07, so their edges may be other states than the real ones, or have other shapes.", "The remaining notes are on the crystal's structure and ground state.", "The ground state's moments on plutonium are the spins alone, without the orbital moments that spin–orbit coupling brings. The real moments on plutonium, and their order, may be quite different, or they may vanish.", "The magnetic order is undecided, since the lowest states are too close to rank with confidence."]}, "run_times": {"this_property": ["r²SCAN+rVV10 single point with band energies, 7 runs (12 atoms, 120 k-points, spin-polarised): from 58 s (bands at 223 k-points) to 6.2 min (bands at 293 k-points) on 16 vCPUs, summing to 19 min.", "BoltzTraP2, band interpolation and Boltzmann transport (12 atoms, 10 bands, 782 irreducible k-points): 39 s on 4 vCPUs (AMD EPYC).", "Together these used 5.0 vCPU-hours."]}}